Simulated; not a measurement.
{"formula": "IrSn", "space_group": "P6_3/mmc", "property": "vacancy", "of": {"defect": "Sn vacancy", "ends_as": "Ir on Sn's site beside a vacancy of Ir", "charge": 0}, "method": {"name": "r²SCAN supercell, relaxed in a fixed cell", "program": "dft", "known_error": "In 25 pure metals the vacancy's energy was 0.3 eV from the measured one on average and up to 1.1 eV off; no alloy or metallic compound was checked, and of magnetic compounds only two oxides, whose O vacancies were 0.3 and 0.9 eV too high."}, "notes": ["It is in a supercell of 48 atoms that repeats every 9.8 Å.", "In the compound the chemical potential of Sn is at most its element's, and wherever it is lower, the vacancy costs less by as much.", "The values leave out spin–orbit coupling."], "values": {"formation_energy_with_its_atom_put_in_its_element_eV": 3.68, "the_same_with_no_atom_moved_eV": 4.38, "element_as": "grey Sn (space group Fd-3m)", "change_of_net_moment_muB": 0.0}, "structure": {"cell": {"a": 3.989, "c": 5.634}, "sites": [["Ir", "2a", 0, 0, 0], ["Sn", "2c", "1/3", "2/3", 0.25]], "relaxed_in": "r²SCAN", "starting_structure": "a measured one from the Crystallography Open Database"}, "ground_state": {"method": "r²SCAN", "program": "dft", "energy_above_hull_meV_per_atom": 0, "magnetic_order": "none"}, "notes_on_the_results": {"notes": ["Relaxing moves the nearest atoms: 6 Ir by between 2.03 Å inwards and 0.08 Å outwards. One Ir atom moves into the empty site and leaves its own, so the defect is an antisite beside a vacancy of Ir. The distances that shorten by 0.4 Å or more, to under 3.6 Å, are 2 Ir–Ir from 3.99 to 2.49 Å, 2 Ir–Ir from 4.88 to 2.61 Å, 3 Ir–Ir from 3.99 to 3.04 Å and 1 Ir–Sn from 4.82 to 3.17 Å.", "A learned potential (PET-OMat) gave DFT its first guess. It also pushed the atoms around this vacancy to look for other minima, and the lowest that it reached in that way led DFT to the form that counts. Such a search can miss a still lower one. Also relaxed: the same site from its first guess, 0.45 eV higher (its largest move is Sn's 0.10 Å)."]}, "run_times": {"this_property": ["The learned potential PET-OMat, relaxations of a supercell with a vacancy (47 atoms, 1 defect position): 26 s on 16 vCPUs (Intel Xeon).", "r²SCAN relaxation in a fixed cell, 3 runs (3×3×3 k-mesh): from 3.3 min (47 atoms, 4 steps) to 18 min (47 atoms, 7 steps) on 16 vCPUs, summing to 34 min.", "r²SCAN single point, 8 runs: from 21 s (4 atoms, 2,100 k-points) to 28 min (48 atoms, 175 k-points) on 16 vCPUs, summing to 80 min.", "r²SCAN single point (4 atoms, 324 k-points): 4 s on 4 vCPUs (AMD EPYC).", "Together these used 31 vCPU-hours.", "Its runs, timed or not, include those on the perfect crystal, but not any shared ones behind its element's energy."]}}